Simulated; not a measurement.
{"formula": "FeP2O7", "space_group": "P2_1/c", "property": "Bader charges", "method": {"name": "r²SCAN+U (U = 2.5 eV on Fe), with Bader's analysis of the density", "program": "our DFT code", "known_error": "In our tests on over 100 crystals, our DFT code's and VASP's mean charges of an element differed by 0.01 e in the median, and by about 0.3 e at most, in perchlorates, where our DFT code's match a calculation with all the electrons."}, "notes": ["Sites are numbered by element in the order of the structure's list, and are given only where an element's atoms differ by 0.05 e or more.", "A Bader charge is not an oxidation state: in a salt it's usually smaller, and in an alloy it also counts how the atoms share the space.", "Our own script averages the atoms' charges, and gives any maximum of the density on a bond between two like atoms of a non-metal or metalloid to those atoms.", "Electrons between the atoms, as in an electride, count as an atom's unless the density has a maximum there.", "The remaining notes are on the crystal's structure and ground state.", "r²SCAN+U can choose the wrong magnetic order, or give one to a crystal that really has none."], "caution": "The crystal's structure or ground state is in some doubt; see the notes after the results.", "structure": {"cell": {"a": 8.402, "b": 5.232, "c": 13.393, "beta": 109.37}, "sites": [["Fe", "4e", 0.2305, 0.2443, 0.1464], ["P", "4e", 0.1886, 0.731, 0.9766], ["P", "4e", 0.3366, 0.7381, 0.8077], ["O", "4e", 0.0181, 0.7486, 0.39], ["O", "4e", 0.2198, 0.0385, 0.5202], ["O", "4e", 0.2435, 0.547, 0.2372], ["O", "4e", 0.2591, 0.0221, 0.2732], ["O", "4e", 0.2124, 0.5699, 0.5611], ["O", "4e", 0.329, 0.711, 0.4236], ["O", "4e", 0.4782, 0.2468, 0.6802]], "relaxed_in": "r²SCAN+U (U = 2.5 eV on Fe)", "starting_structure": "a calculated one from the Materials Project"}, "values": {"mean_charges_e": {"Fe": 2.11, "P": 3.91, "O": -1.42}, "charges_of_unlike_sites_e": {"O1": -1.37, "O2": -1.39, "O3": -1.39, "O4": -1.4, "O5": -1.42, "O6": -1.59, "O7": -1.37}, "mean_basin_volumes_Å3": {"Fe": 7.3, "P": 2.8, "O": 16.4}}, "ground_state": {"method": "r²SCAN+U", "program": "our DFT code", "energy_above_hull_meV_per_atom": 105, "magnetic_order": "ferromagnetic", "kind_of_order_is_decided_in_this_method": false}, "notes_on_the_results": {"notes": ["The basins leave out 8% of the cell, where the density is under 0.001 electrons per bohr³.", "The remaining notes are on the crystal's structure and ground state.", "Another structure of this formula, one from the Materials Project in space group P2_1/c too but with its atoms arranged differently, lies 7 meV per atom below the crystal.", "The magnetic order is undecided, since the lowest states are too close to rank with confidence.", "The ground state's Fermi level lies about 0.5 eV below a gap of about 2.3 eV, with 4 holes between them for every 40 atoms.", "The crystal comes out as a metal with its U, which suits insulators: a U favours moments, and an order of charges or orbitals that would open a gap can be missed."]}, "run_times": {"this_property": ["Our DFT code, r²SCAN+U single point with Bader charges (40 atoms, 192 k-points, spin-polarised): 3.6 min on 16 vCPUs (Intel Xeon)."]}}